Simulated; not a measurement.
{"formula": "MgMoRu2", "space_group": "Fm-3m", "property": "orbital make-up of the electronic states", "method": {"name": "r²SCAN, with Löwdin's projections of the states", "program": "our DFT code", "known_error": "In our tests on 61 crystals, our DFT code and VASP agreed within 0.05 eV on a centre and 1 point on a share nine times in ten, but another choice of orbitals often changes a share by 10 to 60% of itself, and typically moves a centre by 0.1 eV, or by 0.3 for an early metal's d and 0.7 for a metal's p."}, "notes": ["Our DFT code projects the states on free atoms' orbitals, made orthogonal by Löwdin's method, and our own script averages over energy, so counts and shares are approximate.", "A shell's centre is the mean energy of the middle 80% of its filled states, over all its element's atoms, and its marks are the means around their 10% and 90% points. Its count includes its share of the bonds, so a formally empty shell has one too.", "Energies are from the Fermi level, and states are counted down to −12 eV, or −17 for Mo 4d. A shell may have gaps between its marks, so its centre is a mean and needn't be a level. Weight in a distant band can pull a mark far out, and the centre too.", "Densities of states are of both spins, and are converged to about 5%, except beside narrow peaks and in dips. Those at the Fermi level are averaged over about 0.1 eV, so beside a steep edge they take in its tail.", "The rest of the states lies in shells that aren't named, such as most elements' outer s, or in no orbital, as between the atoms. Most metals' empty p shells aren't projected on, so their neighbours' counts and shares take in part of that weight."], "values": {"filled_shells": {"Mo 4d": {"electrons_per_atom": 5.1, "centre_eV": -3.46, "lower_mark_eV": -5.0, "upper_mark_eV": -1.3}, "Ru 4d": {"electrons_per_atom": 7.5, "centre_eV": -2.8, "lower_mark_eV": -4.7, "upper_mark_eV": -1.0}}, "states_at_the_fermi_level_per_eV_per_atom": 0.16, "mean_states_per_eV_per_atom_in_ranges_from_the_fermi_level": {"−1.5 to 0 eV": 0.7, "−0.3 to 0 eV": 0.14, "0 to 0.3 eV": 0.19, "0 to 1.5 eV": 1.06}, "shares_at_the_fermi_level_percent": {"Ru 4d": 45, "Mo 4d": 37, "the rest": 19}, "states_at_the_fermi_level_per_eV_per_atom_of_its_element": {"Mo 4d": 0.23, "Ru 4d": 0.14}}, "structure": {"cell": {"a": 6.143}, "sites": [["Mg", "4a", 0, 0, 0], ["Mo", "4b", 0.5, 0.5, 0.5], ["Ru", "8c", 0.25, 0.25, 0.25]], "relaxed_in": "r²SCAN", "starting_structure": "a calculated one from the Alexandria database"}, "ground_state": {"method": "r²SCAN", "program": "our DFT code", "energy_above_hull_meV_per_atom": 0, "magnetic_order": "none"}, "notes_on_the_results": {"notes": ["Within 1.5 eV of the Fermi level the density of states, per eV and atom and averaged over about 0.1 eV, is highest (2.08) at +0.90 eV. Within 1.5 eV of the Fermi level it is lowest (0.14) at −0.10 eV."]}, "run_times": {"this_property": ["Our DFT code, r²SCAN single point with density of states (4 atoms, 10×10×10 k-mesh, 19×19×19 k-mesh for the density of states): 10 s on 4 vCPUs (AMD EPYC)."]}}